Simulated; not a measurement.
{"formula": "Zn4MnTe4Se", "space_group": "I-4", "property": "dielectric response", "method": {"name": "r²SCAN+rVV10 finite displacements for the vibrations and the Born charges, by forces and Berry phases, and PBEsol+U (U = 3.9 eV on Mn) perturbation theory for the electronic permittivity, at 0 K, in its magnetic order", "program": "dft", "known_error": "In our tests on magnetic insulators, nearly all with a U, PBEsol's electronic permittivity on its own structures was typically 17% above the measured one (17 crystals, whose mean errors ran from 5 to 40%), and in CrN, where it stood in as it does here, both permittivities were about 35% above those of one measured film."}, "notes": ["The indices and the reflectance, at normal incidence, hold well below the gap and above the vibrations, and the polarisability is by Clausius and Mossotti's relation. A single permittivity is a mean over directions, and the single index and the reflectance follow from the mean electronic permittivity. The principal indices are listed lowest first, and the birefringence is their spread.", "Tensors have x along a and y in the plane of a and b, and a Born tensor is that of the atom at its site's listed position, with a row for each direction of the field.", "The listed frequencies are harmonic, at Γ and transverse, with each degenerate set given once. Stability away from Γ wasn't calculated.", "The static permittivity is for a cell that keeps its shape, so it leaves out any part from a piezoelectric strain.", "The values leave out spin–orbit coupling.", "The remaining notes are on the crystal's structure and ground state.", "Without a U, the gap in r²SCAN+rVV10 of a compound with moments on an open d shell can be several times too narrow.", "With spin–orbit coupling a gap in r²SCAN+rVV10 is usually too narrow, so it needn't be nearer the real one than the gap without.", "r²SCAN+rVV10 can choose the wrong magnetic order, or give one to a crystal that really has none."], "caution": "Some of these results are doubtful; see the notes after them.", "structure": {"cell": {"a": 9.534, "c": 6.04}, "sites": [["Zn", "8g", 0.0953, 0.3108, 0.4849], ["Mn", "2a", 0, 0, 0], ["Te", "8g", 0.1028, 0.7927, 0.7426], ["Se", "2c", 0, 0.5, 0.25]], "relaxed_in": "r²SCAN+rVV10", "starting_structure": "a calculated one, made by putting other elements into a structure from the Materials Project or the Crystallography Open Database and relaxing it with the learned potential PET-OMat"}, "values": {"static_permittivity": 10.9, "electronic_permittivity": 8.36, "ionic_permittivity": 2.58, "refractive_index": 2.89, "principal_refractive_indices": [2.889, 2.892, 2.892], "birefringence": 0.003, "reflectance_below_the_gap": 0.236, "electronic_polarisability_Å3_per_formula_unit": 46.6, "static_permittivity_tensor": [[11.0, 0, 0], [0, 11.0, 0], [0, 0, 10.9]], "electronic_permittivity_tensor": [[8.37, 0, 0], [0, 8.37, 0], [0, 0, 8.35]], "born_charges_e": [{"site": "Zn", "mean": 2.05, "tensor": [[2.06, -0.02, 0.01], [-0.05, 2.04, 0], [0.01, -0.03, 2.05]]}, {"site": "Mn", "mean": 1.7, "tensor": [[1.69, -0.01, 0], [0.01, 1.69, 0], [0, 0, 1.73]]}, {"site": "Te", "mean": -1.89, "tensor": [[-1.82, -0.01, -0.03], [0, -1.95, -0.02], [0.07, 0.01, -1.9]]}, {"site": "Se", "mean": -2.35, "tensor": [[-2.37, -0.04, 0], [0.04, -2.37, 0], [0, 0, -2.33]]}], "infrared_active_frequencies_cm-1": [62, 65, 75, 75, 136, 136, 170, 171, 174, 177, 199, 200, 205, 207], "permittivity_that_each_adds": [0.0, 0.04, 0.01, 0.01, 0.0, 0.02, 0.09, 0.16, 0.24, 0.87, 0.4, 0.53, 0.17, 0.04], "other_optical_frequencies_cm-1": [62, 75, 121, 172, 177, 185], "highest_polar_longitudinal_frequency_cm-1": 220}, "ground_state": {"method": "r²SCAN+rVV10", "program": "dft", "energy_above_hull_meV_per_atom": 38, "magnetic_order": "antiferromagnetic"}, "notes_on_the_results": {"notes": ["Those differ slightly, which adds to the error of any difference between the runs, and can by itself fail a check.", "Perturbation theory here doesn't take r²SCAN with spin, so the electronic permittivity is PBEsol+U's, on the same structure. HSE06 gave no electronic permittivity. The response to a field didn't converge with the k-points of our usual mesh, and no finer one was run. So PBEsol stood in for HSE06, with a U of 3.9 eV on Mn. In our tests PBEsol+U's value was 8 to 34% above HSE06's in seven magnets, and 81% in one with a narrow gap, so it doesn't compare well with another crystal's in HSE06.", "Of the 2.58 that the ions add to the mean permittivity, 0.87 comes from the vibration at 177 cm⁻¹ (kinetic energy 59% Zn and 40% Te), 0.53 from that at 200 cm⁻¹ (41% Mn, 22% Se, 20% Zn and 17% Te) and 0.40 from that at 199 cm⁻¹ (53% Mn, 19% Te, 15% Se and 14% Zn). The lowest vibration that adds 0.1 or more is at 171 cm⁻¹ (79% Zn and 18% Te), and adds 0.16. The polar vibrations' mean frequency, weighted by what each adds and taken over inverse squares, is 185 cm⁻¹. That leaves out those under 170 cm⁻¹, which together add only 0.07.", "The lowest optical vibration's kinetic energy is 56% Te and 35% Zn, and the highest one's 40% Se, 28% Zn, 17% Mn and 16% Te.", "A comparison in PBEsol, with a U of 3.9 eV on Mn, without dispersion forces, on the crystal relaxed again, gave no result. One of its runs stopped before its end. That relaxation, and any run in PBEsol with phonons or Berry phases, count in this record's times, but not in its values.", "A separate calculation in HSE06, on the structure that is given, and free to go on to a finer k-mesh, gave a mean electronic permittivity of 6.89.", "The remaining notes are on the crystal's structure and ground state.", "The ground state's band edges weren't searched for again with spin–orbit coupling, so its gap with that may be too wide."]}, "run_times": {"this_property": ["r²SCAN+rVV10 finite-difference Γ-point phonons with their ground state (20 atoms, 24 k-points, spin-polarised): 6.9 min on 16 vCPUs (Intel Xeon).", "r²SCAN+rVV10 single point with Berry-phase polarisation, 17 runs (20 atoms, 45 k-points, spin-polarised): 15 s to 2.6 min each on 16 vCPUs, summing to 15 min.", "HSE06 single point (20 atoms, 8 k-points, spin-polarised): 35 s on 16 vCPUs (AMD EPYC).", "HSE06 DFPT permittivity and Born charges with their ground state (20 atoms, 8 k-points, spin-polarised): 16 min on 32 vCPUs (AMD EPYC).", "PBEsol+U single point (20 atoms, 16 k-points, spin-polarised): 22 s on 4 vCPUs (AMD EPYC).", "PBEsol+U single point, 2 runs (20 atoms, 72 k-points, spin-polarised): 13 to 18 s each on 16 vCPUs.", "PBEsol+U single point with band energies, 4 runs (20 atoms, 72 k-points, spin-polarised): from 12 s (bands at 3 k-points) to 31 s (bands at 38 k-points) on 16 vCPUs (AMD EPYC), summing to 82 s.", "PBEsol+U DFPT permittivity and Born charges with their ground state (20 atoms, 8 k-points, spin-polarised): 4.5 min on 16 vCPUs (Intel Xeon).", "PBEsol+U DFPT permittivity and Born charges with their ground state (20 atoms, 54 k-points, 128-point k-mesh for the density and further k-points of its own for the field's response, spin-polarised): 3.3 min on 32 vCPUs (Intel Xeon).", "PBEsol+U relaxation (20 atoms, 16 k-points, spin-polarised, 5 steps): 9 s on 16 vCPUs (AMD EPYC).", "PBEsol+U DFPT Γ-point phonons, permittivity and Born charges with their ground state, unfinished (20 atoms, 54 k-points, spin-polarised): 75 min on 16 vCPUs (Intel Xeon).", "Together these used 38 vCPU-hours."]}}